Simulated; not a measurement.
{"formula": "WTeSe", "space_group": "P-6m2", "property": "Bader charges", "method": {"name": "r²SCAN+rVV10, with Bader's analysis of the density", "program": "our DFT code", "known_error": "In our tests on over 100 crystals, our DFT code's and VASP's mean charges of an element differed by 0.01 e in the median, and by about 0.3 e at most, in perchlorates, where our DFT code's match a calculation with all the electrons."}, "notes": ["Sites are numbered by element in the order of the structure's list, and are given only where an element's atoms differ by 0.05 e or more.", "A Bader charge is not an oxidation state: in a salt it's usually smaller, and in an alloy it also counts how the atoms share the space.", "Our own script averages the atoms' charges, and gives any maximum of the density on a bond between two like atoms of a non-metal or metalloid to those atoms.", "The values leave out spin–orbit coupling.", "The remaining notes are on the crystal's structure and ground state.", "The ground state's two gaps alone don't show whether spin–orbit coupling has inverted the bands.", "Without spin–orbit coupling, a narrow gap in r²SCAN+rVV10 of a compound of Sb, Te, Hg or Tl can be too wide as well as too narrow.", "With spin–orbit coupling a gap in r²SCAN+rVV10 is usually too narrow, unless the bands are inverted, so it needn't be nearer the real one than the gap without."], "values": {"mean_charges_e": {"W": 0.94, "Te": -0.33, "Se": -0.61}, "charges_of_unlike_sites_e": {"W1": 1.2, "W2": 0.69}, "mean_basin_volumes_Å3": {"W": 15.5, "Te": 28.5, "Se": 25.1}}, "structure": {"cell": {"a": 3.412, "c": 13.705}, "sites": [["W", "1a", 0, 0, 0], ["W", "1d", "1/3", "2/3", 0.5], ["Te", "2g", 0, 0, 0.365], ["Se", "2h", "1/3", "2/3", 0.1188]], "relaxed_in": "r²SCAN+rVV10", "starting_structure": "a calculated one from the Alexandria database"}, "ground_state": {"method": "r²SCAN+rVV10", "program": "our DFT code", "energy_above_hull_meV_per_atom": 49, "magnetic_order": "none"}, "notes_on_the_results": {"notes": ["The remaining notes are on the crystal's structure and ground state.", "Another structure of this formula, one from Alexandria in space group C2/m, lies 34 meV per atom below the crystal."]}, "run_times": {"this_property": ["Our DFT code, r²SCAN+rVV10 single point with Bader charges (6 atoms, 363 k-points): 19 s on 4 vCPUs (AMD EPYC)."]}}